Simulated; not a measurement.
{"formula": "TaRu3", "space_group": "P-6m2", "property": "lattice thermal conductivity", "of": {"temperature_K": 300}, "method": {"name": "the phonons' Boltzmann equation with three-phonon, four-phonon and isotope scattering but none by electrons, and wave-like tunnelling between branches, on forces from r²SCAN", "program": "The DFT code, phono3py 4.13 and FourPhonon 1.3, with our own scripts for the force constants", "known_error": "In our test on six metals, against the lattice's part in published calculations that have the electrons' scattering, three came within 15% and three were about 2 to 4 times too high, and four carbides and nitrides that we checked for their high values were 4 to 9 times too high."}, "notes": ["The conductivity is the ordered model's. Scattering by disorder is left out, so the disordered alloy's may be several times lower, above all where it mixes unlike masses.", "The conductivity is a mean over directions, for the perfect lattice as it is at 0 K, whether or not that survives to this temperature.", "The force constants were fitted to the forces in 108 randomly displaced supercells, without the long-range forces of Born charges, which need a gap.", "In r²SCAN the crystal has no gap, or one of under 0.1 eV. Heat that electrons carry, which is most of a good metal's, is left out, and so is their scattering of phonons. In our test, InAs, InSb and black phosphorus, whose calculated gaps are under 0.1 eV, came within 13% of their measured conductivities. Cu, TiC and θ-TaN came within 15% of the lattice's part in published calculations that have that scattering, but W was 4 times as high. Al was about 2 to 3.5 times as high as published even without it. TiN, HfN, TaC and NbC, which were checked for their high values, were 4 to 9 times as high as published lattice parts.", "The strongest bonds set the cubic forces' share, which says little of a loosely held atom.", "The carriers' medians are weighted by the heat that each mode carries, and that of the free path needn't be the product of the other two. These medians follow whichever modes still carry the heat, so more scattering can raise them.", "The carriers' speed along a direction is only its part that way, and the figures that name no direction are of the mean.", "Branches are counted from the lowest at each wavevector.", "The phonons' mesh has 3,703 wavevectors, and a listed mode's share of the heat is that of all its equivalent wavevectors together. The modes nearest Γ also stand for the longer waves that the mesh misses, so their shares, and those of the lowest frequencies, depend on the mesh.", "Tunnelling between branches is in the conductivity, and is left out of the shares of the heat and of the medians. Tunnelling isn't calculated again for any figure in grains, with one isotope or without four-phonon scattering.", "The grains' walls are taken to scatter every phonon.", "The heat capacity and the diffusivity too are the vibrations' alone.", "The supercells' electrons are smeared by 0.2 eV, which weakens any anomaly that comes from the Fermi surface.", "Wavevectors q are in the reciprocal axes of the conventional cell.", "The values leave out spin–orbit coupling."], "caution": "The crystal's structure or ground state is in some doubt; see the notes after the results.", "structure": {"cell": {"a": 2.754, "c": 8.909}, "sites": [["Ta", "1a", 0, 0, 0], ["Ru", "1b", 0, 0, 0.5], ["Ru", "2h", "1/3", "2/3", 0.2661]], "relaxed_in": "r²SCAN", "starting_structure": "an ordered model of a disordered alloy, made by putting other elements into a structure from the Materials Project or the Crystallography Open Database and relaxing it with the learned potential PET-OMat"}, "values": {"conductivity_W_per_m_K": 13, "conductivity_by_axis_W_per_m_K": {"a": 16, "b": 16, "c": 6.4}, "isotopically_pure_conductivity_W_per_m_K": 14, "conductivity_in_100_nm_grains_W_per_m_K": 10, "lattice_thermal_diffusivity_mm2_per_s": 4.8, "isochoric_heat_capacity_MJ_per_m3_K": 2.68, "heat_carriers": {"median_free_path_nm": 17, "median_speed_km_per_s": 2.3, "median_lifetime_ps": 6.8, "percent_of_heat_capacity_that_carries_half_the_heat": 8.0}, "heat_carriers_along_the_best_direction": {"median_speed_km_per_s": 1.8, "median_lifetime_ps": 6.5, "percent_of_heat_capacity_that_carries_half_the_heat": 5.9}, "heat_carriers_along_the_worst_direction": {"median_speed_km_per_s": 2.5, "median_lifetime_ps": 13, "percent_of_heat_capacity_that_carries_half_the_heat": 0.34}, "frequency_below_which_heat_is_carried_cm-1": {"50%": 112, "90%": 172}, "percent_of_heat_by_frequency_cm-1": {"0 to 20": 2, "20 to 40": 9, "40 to 60": 8, "60 to 80": 13, "80 to 100": 12, "100 to 120": 11, "120 to 140": 17, "140 to 160": 13, "160 to 180": 7, "180 to 200": 4, "over 200": 4}, "percent_of_heat_by_branch": {"1": 10, "2": 18, "3": 15, "4": 13, "5": 14, "6": 9, "7 to 12": 22}, "modes_that_carry_the_most_heat": [{"branch": 3, "at": "q = (0, 0, 1/7)", "equivalent_wavevectors": 2, "frequency_cm-1": 33, "speed_km_per_s": 6.1, "lifetime_ps": 97, "percent_of_heat": 1.9}, {"branch": 3, "at": "q = (1/23, 0, 1/7)", "equivalent_wavevectors": 12, "frequency_cm-1": 42, "speed_km_per_s": 4.7, "lifetime_ps": 25, "percent_of_heat": 1.6}, {"branch": 3, "at": "q = (1/23, 0, 0)", "equivalent_wavevectors": 6, "frequency_cm-1": 35, "speed_km_per_s": 5.3, "lifetime_ps": 33, "percent_of_heat": 1.6}, {"branch": 2, "at": "q = (1/23, 0, 1/7)", "equivalent_wavevectors": 12, "frequency_cm-1": 27, "speed_km_per_s": 3.2, "lifetime_ps": 44, "percent_of_heat": 1.3}, {"branch": 5, "at": "q = (1/23, 0, 2/7)", "equivalent_wavevectors": 12, "frequency_cm-1": 67, "speed_km_per_s": 5.1, "lifetime_ps": 20, "percent_of_heat": 1.2}, {"branch": 2, "at": "q = (1/23, 1/23, 1/7)", "equivalent_wavevectors": 12, "frequency_cm-1": 34, "speed_km_per_s": 3.5, "lifetime_ps": 24, "percent_of_heat": 0.7}, {"branch": 1, "at": "q = (1/23, 0, 0)", "equivalent_wavevectors": 6, "frequency_cm-1": 12, "speed_km_per_s": 2.2, "lifetime_ps": 81, "percent_of_heat": 0.7}, {"branch": 2, "at": "q = (1/23, 0, 2/7)", "equivalent_wavevectors": 12, "frequency_cm-1": 34, "speed_km_per_s": 3.8, "lifetime_ps": 18, "percent_of_heat": 0.6}], "heat_capacity_weighted_anharmonic_linewidth_percent_of_frequency": 0.76, "cubic_forces_at_classical_thermal_displacements_percent_of_harmonic": 15, "four_phonon_percent_of_heat_carrying_phonons_scattering": 6, "tunnelling_percent_of_conductivity": 1}, "ground_state": {"method": "r²SCAN", "program": "dft", "energy_above_hull_meV_per_atom": 311, "magnetic_order": "none"}, "notes_on_the_results": {"notes": ["The conductivity would be 10% higher without four-phonon scattering, and 15% lower in the relaxation-time approximation.", "Our own correction for the longest sound waves, which phono3py's mesh samples poorly, gives 4% of the conductivity.", "A separate calculation of its harmonic spectrum, by frozen waves, found no imaginary mode at its own wavevectors.", "The remaining notes are on the crystal's structure and ground state.", "Another structure of this formula, one from the Materials Project in space group Pm-3m, lies 246 meV per atom below the crystal."]}, "run_times": {"this_property": ["Drawing of randomly displaced supercells: 1 s on 4 vCPUs (AMD EPYC).", "r²SCAN single point, 104 runs: from 9 s (16 atoms, 90 k-points) to 70 s (28 atoms, 48 k-points) on 16 vCPUs, summing to 37 min.", "r²SCAN single point, 8 runs (16 atoms): from 29 s to 41 s (both of those: 81 k-points) on 4 vCPUs, summing to 4.3 min.", "phono3py and FourPhonon, phonon Boltzmann transport with three-phonon scattering and randomly sampled four-phonon processes, after a fit of force constants to given forces (4 atoms, 3,703 three-phonon q-points): 3.0 min on 16 vCPUs (Intel Xeon).", "Together these used 11 vCPU-hours."]}}